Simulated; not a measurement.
{"material": "amorphous Ga₀.₇Al₀.₃O₁.₅ on 4H-SiC", "family": "amorphous insulators on GaN and silicon carbide", "design": {"channel": "4H-SiC", "host": "Ga", "guest": "Al", "share": 0.3, "nitrogen": 0}, "what": "one cell of amorphous Ga₀.₇Al₀.₃O₁.₅", "formula": "Al15Ga35O75", "method": "Quenched from the melt with the learned potential PET-MAD, which also gave the vibrations, and relaxed with its cell in r²SCAN (our DFT code). The gap with vibrations is from one snapshot, so its difference from the gap at rest is noisy. A gap is at Γ. It passes over one filled level for every 20 anions, and up to as many empty ones that are spread over fewer than ten atoms. The optical permittivity is from r²SCAN in VASP.", "check_against_measurements": {"summary": "Barriers for holes were compared with 18 photoemission values from three groups, mostly of simple oxides on GaN. A change of insulator within one group's values was 0.63 eV off, against 1.03 eV for predicting no change, but among the metal oxides alone it was hardly better than predicting no change. Barriers for electrons failed the same check (1.6 eV off, no better than no change), and oxynitrides, the interface's own dipole and the other properties are unchecked.", "properties": {"barrier for holes": {"bar": "missed, with an error in a change of 0.63 eV, where 0.5 was allowed and predicting no change gives 1.03", "least_change_taken_as_resolved": "0.65 eV"}}, "failed": {"barrier for electrons": "an error in a change of 1.63 eV, against a bar of 0.50 and 1.60 for predicting no change"}}, "known_limit": "Against 12 measured cases on GaN and SiC, ten of this method's conduction edges were within about 0.8 eV, as often high as low. MgO's was about 3 eV too low, and that of an oxide of Al and Ti 1.5 eV too high. So a change in the barrier for electrons between insulators was no better than predicting none.", "caveats": ["By our own rule, a cell is partly crystallised if its cations' strongest Bragg peak is over half a perfect crystal's. Glassy ones have 0.15 to 0.4 of it, and some lie between.", "The hybrid's gaps of these glasses can miss those of real films by about 2 eV either way. Silica's is 9.9 eV against a measured 8.9 (Afanas'ev and Stesmans, 2000), and MgO's barriers on GaN are 2.3 eV for holes and 0.1 for electrons, against a measured 1.2 and 2.8 (Supardan and colleagues, 2019)."], "quench_ps": 14.4, "partly_crystallised": false, "density_g_cm3": 4.267, "optical_permittivity_zz": 3.076, "gap_ev": {"r2scan": 3.116, "hse06": 4.26, "dielectric_dependent_pbe0": 5.755, "dielectric_dependent_pbe0_with_vibrations": 5.456}, "cations": {"Al": {"anions_around": 4.467, "median_bond_angstrom": 1.801}, "Ga": {"anions_around": 4.457, "median_bond_angstrom": 1.884}}, "largest_force_left_ev_angstrom": 0.023, "structure_from_learned_potential": {"lattice_angstrom": [[11.633, 0.0, 0.0], [0.0, 11.633, 0.0], [0.0, 0.0, 11.633]], "sites_fractional": [["O", 0.2712, 0.616, 0.3077], ["O", 0.4087, 0.5836, 0.5029], ["Ga", 0.9507, 0.0166, 0.6134], ["O", 0.1242, 0.5541, 0.9753], ["Ga", 0.3808, 0.9341, 0.2708], ["O", 0.0897, 0.6638, 0.1783], ["O", 0.975, 0.8669, 0.5541], ["Al", 0.563, 0.8865, 0.9061], ["Al", 0.4754, 0.6712, 0.6029], ["O", 0.9515, 0.441, 0.8218], ["O", 0.7298, 0.2322, 0.9044], ["O", 0.2477, 0.3549, 0.5817], ["Ga", 0.654, 0.7569, 0.7296], ["Al", 0.9276, 0.3065, 0.7465], ["O", 0.5406, 0.8826, 0.7552], ["Al", 0.4907, 0.0623, 0.0946], ["O", 0.1191, 0.5183, 0.4762], ["Ga", 0.9291, 0.7237, 0.2114], ["O", 0.9914, 0.6074, 0.6711], ["Al", 0.0635, 0.6978, 0.0126], ["O", 0.5231, 0.4869, 0.2336], ["O", 0.2018, 0.7731, 0.0093], ["O", 0.7244, 0.0918, 0.3409], ["Ga", 0.3151, 0.7089, 0.4406], ["O", 0.934, 0.683, 0.9285], ["O", 0.6276, 0.1389, 0.6691], ["Al", 0.7943, 0.2223, 0.347], ["O", 0.1371, 0.4406, 0.2902], ["O", 0.6917, 0.3249, 0.2977], ["O", 0.402, 0.5683, 0.9094], ["O", 0.7056, 0.5641, 0.3247], ["Al", 0.7259, 0.2082, 0.7561], ["Ga", 0.1075, 0.8674, 0.3331], ["O", 0.5573, 0.0106, 0.4741], ["O", 0.0097, 0.3337, 0.6221], ["O", 0.9781, 0.8228, 0.0879], ["Al", 0.6788, 0.9765, 0.2573], ["Ga", 0.9495, 0.2242, 0.1322], ["O", 0.5692, 0.189, 0.1112], ["O", 0.4513, 0.2405, 0.5364], ["Ga", 0.8944, 0.5903, 0.8063], ["O", 0.8656, 0.1493, 0.7194], ["Ga", 0.5713, 0.852, 0.4442], ["Ga", 0.0634, 0.3988, 0.9239], ["O", 0.7554, 0.9772, 0.1288], ["O", 0.384, 0.042, 0.6197], ["Ga", 0.3946, 0.9009, 0.688], ["O", 0.3608, 0.7732, 0.6033], ["Ga", 0.0726, 0.148, 0.3491], ["O", 0.0012, 0.242, 0.8679], ["Ga", 0.365, 0.4992, 0.2432], ["O", 0.792, 0.2113, 0.1179], ["Ga", 0.2911, 0.3198, 0.7439], ["Ga", 0.603, 0.4453, 0.3609], ["O", 0.5749, 0.3814, 0.8467], ["O", 0.6927, 0.4241, 0.0833], ["O", 0.4314, 0.8137, 0.3752], ["O", 0.1762, 0.0236, 0.9621], ["O", 0.5757, 0.0208, 0.9716], ["O", 0.1598, 0.2515, 0.4229], ["O", 0.3357, 0.0601, 0.3502], ["Ga", 0.2906, 0.9011, 0.9695], ["Ga", 0.7623, 0.6851, 0.9786], ["O", 0.1545, 0.2041, 0.1921], ["O", 0.8044, 0.9831, 0.5386], ["O", 0.8356, 0.0171, 0.9317], ["Ga", 0.9188, 0.7357, 0.6147], ["Ga", 0.4937, 0.4982, 0.7968], ["O", 0.7998, 0.6654, 0.1344], ["O", 0.7757, 0.3478, 0.7115], ["O", 0.9969, 0.0814, 0.0816], ["Ga", 0.2442, 0.7153, 0.1635], ["Ga", 0.9464, 0.0955, 0.8552], ["O", 0.589, 0.4274, 0.5149], ["Al", 0.4103, 0.4016, 0.5347], ["Ga", 0.0033, 0.4836, 0.5727], ["Ga", 0.4179, 0.0977, 0.4707], ["O", 0.3544, 0.4038, 0.3834], ["O", 0.0247, 0.3547, 0.0748], ["O", 0.532, 0.9713, 0.2132], ["O", 0.4062, 0.432, 0.6874], ["Ga", 0.7163, 0.1044, 0.0111], ["O", 0.7055, 0.8625, 0.3553], ["O", 0.0365, 0.1041, 0.5139], ["Al", 0.6669, 0.2928, 0.152], ["Ga", 0.1859, 0.0505, 0.8005], ["O", 0.5974, 0.7573, 0.5655], ["Ga", 0.4707, 0.1672, 0.6829], ["Ga", 0.7028, 0.4046, 0.9245], ["O", 0.3445, 0.011, 0.0981], ["O", 0.1529, 0.745, 0.4208], ["O", 0.9508, 0.6056, 0.3249], ["Ga", 0.2749, 0.4999, 0.9737], ["O", 0.7678, 0.2361, 0.497], ["O", 0.2936, 0.9315, 0.8072], ["O", 0.8254, 0.7182, 0.4855], ["O", 0.0341, 0.0026, 0.7589], ["O", 0.9373, 0.2229, 0.2959], ["O", 0.9423, 0.8486, 0.318], ["O", 0.7572, 0.5501, 0.8865], ["O", 0.1053, 0.0132, 0.275], ["Ga", 0.1267, 0.2272, 0.5776], ["Al", 0.2054, 0.3954, 0.4264], ["Al", 0.1078, 0.5911, 0.3329], ["O", 0.3687, 0.6324, 0.1194], ["Ga", 0.1594, 0.357, 0.1639], ["O", 0.4404, 0.8191, 0.9694], ["O", 0.8482, 0.4784, 0.5085], ["O", 0.3957, 0.2164, 0.8043], ["O", 0.5456, 0.6331, 0.7318], ["O", 0.2964, 0.4188, 0.1133], ["O", 0.1881, 0.1832, 0.7165], ["O", 0.6015, 0.6483, 0.0474], ["Al", 0.8276, 0.5909, 0.4076], ["Al", 0.8449, 0.8641, 0.439], ["O", 0.2461, 0.854, 0.2342], ["O", 0.8062, 0.7148, 0.723], ["Al", 0.4596, 0.6718, 0.0083], ["Ga", 0.6905, 0.0905, 0.5149], ["Ga", 0.1629, 0.0646, 0.1189], ["Ga", 0.6653, 0.5658, 0.1656], ["Ga", 0.9003, 0.9547, 0.0688], ["Ga", 0.7346, 0.3773, 0.5626], ["O", 0.6835, 0.7964, 0.8944], ["O", 0.2178, 0.3843, 0.8732]]}, "structure_after_r2scan": {"lattice_angstrom": [[10.961, -0.154, 0.09], [-0.154, 11.779, -0.046], [0.09, -0.046, 12.195]], "sites_fractional": [["O", 0.2784, 0.6382, 0.2931], ["O", 0.4127, 0.5972, 0.486], ["Ga", 0.9611, 0.0163, 0.6118], ["O", 0.1127, 0.555, 0.9786], ["Ga", 0.3741, 0.9398, 0.2951], ["O", 0.0865, 0.6627, 0.1742], ["O", 0.9822, 0.8684, 0.5434], ["Al", 0.5783, 0.8858, 0.9045], ["Al", 0.4738, 0.6679, 0.5965], ["O", 0.962, 0.4524, 0.8163], ["O", 0.7149, 0.2359, 0.9008], ["O", 0.2566, 0.3759, 0.5603], ["Ga", 0.6558, 0.7515, 0.7309], ["Al", 0.9346, 0.3181, 0.7456], ["O", 0.5456, 0.8788, 0.7619], ["Al", 0.4844, 0.0572, 0.0852], ["O", 0.1263, 0.5121, 0.4466], ["Ga", 0.9229, 0.7155, 0.2118], ["O", 0.0057, 0.6103, 0.6573], ["Al", 0.0512, 0.6969, 0.0136], ["O", 0.5098, 0.493, 0.2286], ["O", 0.1899, 0.7847, 0.0123], ["O", 0.7085, 0.0937, 0.3455], ["Ga", 0.313, 0.7068, 0.4337], ["O", 0.928, 0.6834, 0.9206], ["O", 0.6327, 0.1255, 0.6791], ["Al", 0.7757, 0.2281, 0.3497], ["O", 0.2063, 0.4407, 0.2698], ["O", 0.6673, 0.3207, 0.2964], ["O", 0.3948, 0.5936, 0.8919], ["O", 0.6915, 0.5527, 0.3311], ["Al", 0.733, 0.2036, 0.7604], ["Ga", 0.099, 0.8735, 0.349], ["O", 0.5472, 0.0073, 0.496], ["O", 0.0127, 0.3493, 0.6213], ["O", 0.9612, 0.8152, 0.0863], ["Al", 0.6735, 0.9796, 0.2589], ["Ga", 0.9518, 0.2189, 0.1475], ["O", 0.5565, 0.1872, 0.1044], ["O", 0.4429, 0.2154, 0.5651], ["Ga", 0.8963, 0.5926, 0.7982], ["O", 0.8785, 0.1531, 0.7271], ["Ga", 0.571, 0.8555, 0.458], ["Ga", 0.0536, 0.3979, 0.9328], ["O", 0.7561, 0.9813, 0.1363], ["O", 0.359, 0.0225, 0.6411], ["Ga", 0.389, 0.8801, 0.701], ["O", 0.3512, 0.7608, 0.6168], ["Ga", 0.0552, 0.1503, 0.3796], ["O", 0.9915, 0.2594, 0.8705], ["Ga", 0.3528, 0.5242, 0.2052], ["O", 0.7902, 0.214, 0.1151], ["Ga", 0.3055, 0.3038, 0.781], ["Ga", 0.5613, 0.4398, 0.3661], ["O", 0.5314, 0.3945, 0.8912], ["O", 0.6903, 0.4175, 0.0868], ["O", 0.426, 0.8234, 0.387], ["O", 0.1419, 0.0811, 0.9185], ["O", 0.5861, 0.0162, 0.9728], ["O", 0.1588, 0.2648, 0.4131], ["O", 0.3116, 0.0493, 0.381], ["Ga", 0.298, 0.8887, 0.9586], ["Ga", 0.7602, 0.6684, 0.9796], ["O", 0.2309, 0.1969, 0.1652], ["O", 0.8081, 0.9843, 0.5338], ["O", 0.8591, 0.0326, 0.944], ["Ga", 0.928, 0.7327, 0.6018], ["Ga", 0.4928, 0.5011, 0.798], ["O", 0.8049, 0.6409, 0.13], ["O", 0.7702, 0.3436, 0.7098], ["O", 0.017, 0.0788, 0.1111], ["Ga", 0.2375, 0.7394, 0.1615], ["Ga", 0.9796, 0.1006, 0.8527], ["O", 0.5854, 0.4196, 0.5235], ["Al", 0.4215, 0.3681, 0.5526], ["Ga", 0.0179, 0.4904, 0.56], ["Ga", 0.3975, 0.0806, 0.4971], ["O", 0.403, 0.382, 0.4028], ["O", 0.0423, 0.3392, 0.0833], ["O", 0.5136, 0.9776, 0.2103], ["O", 0.4165, 0.3989, 0.7024], ["Ga", 0.7244, 0.1139, 0.0065], ["O", 0.6983, 0.8693, 0.3578], ["O", 0.0389, 0.1272, 0.5319], ["Al", 0.6553, 0.2904, 0.1549], ["Ga", 0.2163, 0.0637, 0.7767], ["O", 0.5989, 0.7657, 0.5736], ["Ga", 0.4693, 0.1399, 0.6984], ["Ga", 0.6853, 0.3995, 0.9344], ["O", 0.3309, 0.0135, 0.0509], ["O", 0.1468, 0.7418, 0.4162], ["O", 0.9474, 0.5956, 0.3205], ["Ga", 0.2724, 0.5124, 0.9631], ["O", 0.7612, 0.2375, 0.4951], ["O", 0.2862, 0.9225, 0.815], ["O", 0.8239, 0.715, 0.4821], ["O", 0.0512, 0.0068, 0.7404], ["O", 0.9303, 0.2294, 0.3012], ["O", 0.9342, 0.8302, 0.3156], ["O", 0.7483, 0.5395, 0.8816], ["O", 0.0551, 0.0134, 0.3264], ["Ga", 0.1394, 0.2554, 0.573], ["Al", 0.2374, 0.3979, 0.4125], ["Al", 0.1118, 0.5972, 0.3242], ["O", 0.3552, 0.6489, 0.1016], ["Ga", 0.1957, 0.3422, 0.1511], ["O", 0.4498, 0.8202, 0.9696], ["O", 0.8509, 0.4802, 0.5074], ["O", 0.3816, 0.1684, 0.8208], ["O", 0.5499, 0.6196, 0.7142], ["O", 0.3156, 0.4294, 0.0824], ["O", 0.1956, 0.2058, 0.7072], ["O", 0.601, 0.6378, 0.0504], ["Al", 0.8204, 0.5854, 0.408], ["Al", 0.8452, 0.8616, 0.4368], ["O", 0.2353, 0.874, 0.2358], ["O", 0.8149, 0.7114, 0.7153], ["Al", 0.4635, 0.6752, 0.9993], ["Ga", 0.6913, 0.0909, 0.5182], ["Ga", 0.1826, 0.0978, 0.0629], ["Ga", 0.6612, 0.5541, 0.1715], ["Ga", 0.9079, 0.9583, 0.0761], ["Ga", 0.7369, 0.3762, 0.5655], ["O", 0.6854, 0.7799, 0.8916], ["O", 0.2196, 0.3871, 0.8793]]}, "run_times": ["r²SCAN and HSE06 on the channel's crystal in our DFT code (8 atoms): 8 s on 16 vCPUs (Intel Xeon).", "melt, quench and vibrations of the glass with PET-MAD, 6 runs (125 atoms): 1,262 to 3,240 s each on 4 vCPUs (AMD EPYC, Intel Xeon).", "r²SCAN relaxation of the glass in our DFT code, 6 runs (125 atoms): 113 to 561 s each on 16 vCPUs (AMD EPYC, Intel Xeon).", "levels of the glass in our DFT code, once with HSE06 and twice with dielectric-dependent PBE0, 6 runs (125 atoms): 274 to 1,217 s each on 16 vCPUs (AMD EPYC, Intel Xeon).", "melt and quench of the insulator on the channel with PET-MAD, 10 runs (295 atoms): 711 to 2,406 s each on 16 vCPUs (AMD EPYC, Intel Xeon).", "r²SCAN relaxation of the stack in our DFT code, 10 runs (391 atoms): 195 to 609 s each on 16 vCPUs (AMD EPYC, Intel Xeon)."]}